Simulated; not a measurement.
{"material": "amorphous SiO₂/largely crystalline HfO₂ with an oxide layer of 75% Be and 25% Sr", "family": "dipole layers between amorphous silica and largely crystalline hafnia", "design": {"dopant": "Be", "codopant": "Sr", "share": 25}, "added_cations_1e14_per_cm2": {"Be": 5.44, "Sr": 1.81}, "method": "Learned potentials made this structure. NEP89 quenched the two films, and PET-MAD relaxed them, and then, with every mass set to 25 u, melted the middle of the stack at 5000 K, held it at 3200 K for 4.5 ps, cooled it to 1400 K in 9 ps and then to 100 K, and relaxed it. r²SCAN at 500 eV (PAW, Γ point, dipole correction) then relaxed it for up to 12 steps, towards 0.12 eV/Å. Atoms tagged 0 stayed where the potentials put them, and those tagged 2 moved as one body. The undoped stacks' and crystalline oxides' values were calculated beforehand in the DFT code, with the same PAW files. A threshold shift is the vacuum step of a blank, which is the same stack with a layer of HfO₂, less this stack's.", "check_against_measurements": "This method missed its check: for six elements, differences between mean shifts were 0.32 V off, where 0.25 was allowed and predicting no change gives 0.44. That supports a large change's direction, and not its size. The other quantities are unchecked. No measured shift was compared for Be. Measured with Sr alone, in other stacks: the most negative of five caps of unknown dose (Kirsch et al., Applied Physics Letters, 2008), whose shifts were 0.25 to 0.6 V in size (Sivasubramani et al., VLSI Symposium 2007).", "limits": "There is no silicon channel, gate metal or fixed charge, and the layer was put at the interface by hand. The potentials have no explicit long-range electrostatics. PET-MAD's energies favour large dipoles more than r²SCAN's do, so it probably exaggerates differences between layers. The slab's free faces can set its gap. The melt's height is fixed by an assumed volume for each oxide, which the added thickness mostly repeats.", "note": "This is one small glass. Its step scatters from glass to glass by 0.6 to 1.2 V, depending on the layer, so only the mean of many is a prediction. A state's shares are as the DFT code divides it among the atoms, and another division would give other shares.", "zero_of_the_shifts": "The blank only adds HfO₂ to HfO₂, which should shift nothing, yet its vacuum step lies 0.26 ± 0.05 V from that of the stack with no layer, for an unknown cause. So the zero of these shifts is unsure by about that much, and those from the blank were mostly more negative than the measured ones.", "threshold_shift_of_all_cells_V": {"mean": -0.321, "standard_error": 0.072, "cells": 128, "mean_from_the_stack_with_no_layer": -0.056}, "r2SCAN": {"vacuum_step_hafnia_less_silica_eV": -1.107, "slab_gap_eV": 4.089, "highest_filled_state_shares": {"O": 0.94, "Si": 0.01, "Hf": 0.04, "Be": 0.01, "Sr": 0.0}, "lowest_empty_state_shares": {"O": 0.39, "Si": 0.0, "Hf": 0.61, "Be": 0.0, "Sr": 0.0}, "threshold_shift_V": -0.511, "largest_force_left_eV_per_angstrom": 0.07, "dopants": {"Be": {"effective_coordination_number": 3.18, "oxygen_bond_angstrom": 1.587, "share_of_its_oxygens_on_Si": 0.63, "share_of_its_oxygens_on_Hf": 0.53}, "Sr": {"effective_coordination_number": 6.53, "oxygen_bond_angstrom": 2.603, "share_of_its_oxygens_on_Si": 0.86, "share_of_its_oxygens_on_Hf": 0.29}}, "Si_O_Si_bridges": 42, "oxygens_on_one_Si": 13, "O_O_bonds": 0}, "structure_from_the_learned_potentials": {"cell_angstrom": [10.5, 10.5, 28.0], "elements": "O O O O O O Si Si O Si Si O Si Si O O O Si O O O O O Si O Si O O O O O O Si O O Si Si Si O Si O O O O Si O O O Si O O Si Si Si O Si O O O Si O Si O O O Si O O O Si O O O Hf O Hf O O Hf O O O O O Hf Hf O O O O O O Hf O Hf O O O O Hf O O O O O O Hf Hf Hf Hf O O Hf O O O Hf Hf O O O Hf O O O Hf Hf Hf O Hf O O O Hf Hf O O Hf O O O O O Hf Be Be Be O Be O Be Sr O O O O Be Sr O O", "tags": "0100101101011100000011111000011001011101100101010000111000100011111111112112211222121222121121121111222111121211222221222121222221211211121121111111111111111111", "positions_angstrom": [[6.141, 8.973, 7.379], [8.424, 3.505, 10.913], [9.391, 1.949, 9.138], [10.166, 5.298, 6.332], [1.094, 7.709, 9.902], [6.963, 2.756, 8.491], [8.35, 3.228, 9.313], [2.955, 8.011, 12.754], [1.742, 6.793, 5.56], [4.821, 8.854, 10.488], [8.683, 5.002, 6.939], [8.614, 0.211, 11.212], [6.61, 2.985, 14.378], [3.7, 1.854, 14.464], [5.403, 3.307, 6.533], [3.148, 7.397, 7.737], [1.824, 9.548, 8.062], [3.17, 6.574, 6.333], [3.683, 3.306, 8.511], [4.172, 9.455, 9.128], [5.098, 7.229, 10.289], [7.264, 9.06, 13.022], [9.073, 4.468, 13.05], [2.998, 3.918, 9.858], [2.691, 6.56, 11.852], [0.199, 6.823, 6.083], [8.494, 9.266, 6.655], [4.538, 7.1, 5.604], [6.724, 8.22, 5.083], [2.418, 2.694, 10.702], [0.919, 3.664, 12.606], [7.877, 6.436, 6.717], [0.592, 8.653, 8.649], [1.908, 5.133, 9.734], [10.077, 9.801, 9.132], [8.999, 0.401, 9.641], [1.421, 6.36, 10.706], [7.694, 7.575, 13.55], [7.638, 0.006, 8.893], [7.677, 4.685, 12.031], [5.342, 1.888, 14.501], [3.407, 5.007, 6.584], [8.854, 4.558, 8.512], [0.665, 5.697, 14.294], [5.357, 8.448, 6.022], [10.423, 2.651, 15.939], [4.016, 9.436, 6.364], [3.318, 2.704, 13.124], [8.147, 7.855, 5.873], [7.968, 3.675, 6.253], [6.979, 1.038, 6.545], [7.304, 10.127, 7.366], [1.98, 2.5, 12.258], [5.453, 5.696, 9.995], [0.264, 10.131, 14.575], [4.506, 4.257, 7.5], [0.11, 7.644, 7.485], [5.345, 5.358, 8.413], [7.565, 6.302, 12.558], [3.329, 9.028, 7.812], [9.567, 7.525, 5.105], [6.842, 2.643, 6.881], [6.779, 3.519, 12.853], [1.425, 8.536, 13.024], [6.09, 9.681, 10.87], [0.224, 8.532, 14.158], [4.198, 4.748, 10.714], [3.002, 2.512, 15.766], [6.748, 5.118, 10.66], [0.08, 5.026, 12.994], [3.671, 8.956, 11.667], [1.232, 1.125, 12.602], [10.368, 3.624, 22.915], [3.348, 9.25, 17.673], [3.508, 7.86, 19.156], [10.366, 10.315, 21.39], [5.117, 9.197, 21.102], [6.855, 5.218, 19.228], [5.166, 6.818, 18.731], [5.116, 6.475, 20.903], [5.117, 3.945, 21.093], [6.864, 3.626, 22.912], [10.406, 0.034, 19.176], [8.616, 9.2, 21.097], [6.922, 4.293, 17.328], [6.866, 5.064, 21.383], [10.369, 6.431, 22.855], [10.364, 1.182, 22.866], [10.295, 2.634, 19.054], [1.615, 9.195, 21.098], [10.386, 5.514, 19.285], [3.262, 5.304, 18.994], [1.616, 7.723, 22.486], [3.308, 0.042, 19.286], [3.613, 3.99, 17.337], [8.617, 3.95, 21.101], [9.328, 7.847, 13.782], [3.094, 0.346, 14.329], [8.631, 5.432, 17.239], [5.026, 1.255, 18.714], [5.124, 1.224, 20.906], [8.616, 6.477, 20.9], [3.363, 8.871, 22.917], [6.904, 0.521, 19.2], [4.522, 7.905, 16.759], [1.573, 0.598, 17.101], [4.824, 6.255, 15.133], [1.616, 2.476, 22.491], [8.484, 6.781, 18.784], [5.116, 7.724, 22.489], [1.651, 3.278, 17.569], [8.343, 2.816, 17.466], [10.368, 5.062, 21.383], [3.367, 6.428, 22.859], [1.621, 6.472, 20.901], [10.365, 8.872, 22.914], [3.366, 10.309, 21.388], [0.039, 9.552, 16.986], [6.866, 6.432, 22.858], [6.867, 8.873, 22.915], [8.617, 1.23, 20.906], [1.635, 1.616, 18.892], [1.618, 3.943, 21.097], [9.417, 8.215, 17.891], [3.368, 3.622, 22.914], [3.367, 5.061, 21.384], [8.616, 7.727, 22.485], [5.118, 2.478, 22.488], [3.369, 1.18, 22.858], [8.772, 1.206, 18.76], [1.612, 1.223, 20.908], [4.734, 0.134, 17.109], [0.188, 5.96, 11.641], [6.867, 10.315, 21.39], [10.236, 4.065, 17.552], [1.5, 8.461, 17.926], [6.806, 7.838, 18.792], [8.617, 2.477, 22.492], [3.436, 2.531, 19.003], [9.064, 0.473, 16.853], [6.871, 1.182, 22.866], [0.697, 7.93, 15.589], [5.302, 5.518, 17.199], [1.679, 6.621, 18.771], [3.882, 5.444, 12.163], [0.936, 6.345, 15.642], [1.606, 0.187, 13.79], [5.452, 2.911, 17.611], [8.956, 1.928, 16.067], [7.905, 2.107, 14.848], [7.351, 9.788, 11.663], [5.543, 9.62, 14.942], [0.94, 5.756, 17.067], [6.375, 4.276, 15.335], [4.674, 5.451, 13.355], [3.793, 7.84, 14.096], [1.458, 2.213, 16.296], [9.338, 1.923, 12.841], [3.253, 5.268, 15.856], [6.711, 7.336, 14.833]]}, "structure_after_r2SCAN": {"cell_angstrom": [10.5, 10.5, 28.0], "elements": "O O O O O O Si Si O Si Si O Si Si O O O Si O O O O O Si O Si O O O O O O Si O O Si Si Si O Si O O O O Si O O O Si O O Si Si Si O Si O O O Si O Si O O O Si O O O Si O O O Hf O Hf O O Hf O O O O O Hf Hf O O O O O O Hf O Hf O O O O Hf O O O O O O Hf Hf Hf Hf O O Hf O O O Hf Hf O O O Hf O O O Hf Hf Hf O Hf O O O Hf Hf O O Hf O O O O O Hf Be Be Be O Be O Be Sr O O O O Be Sr O O", "tags": "0100101101011100000011111000011001011101100101010000111000100011111111112112211222121222121121121111222111121211222221222121222221211211121121111111111111111111", "positions_angstrom": [[6.141, 8.973, 7.379], [8.433, 3.52, 10.898], [9.391, 1.949, 9.138], [10.166, 5.298, 6.332], [1.08, 7.718, 9.899], [6.963, 2.756, 8.491], [8.35, 3.228, 9.308], [2.908, 8.026, 12.699], [1.742, 6.793, 5.56], [4.823, 8.841, 10.473], [8.683, 5.002, 6.939], [8.606, 0.212, 11.202], [6.558, 2.974, 14.288], [3.656, 1.864, 14.361], [5.403, 3.307, 6.533], [3.148, 7.397, 7.737], [1.824, 9.548, 8.062], [3.17, 6.574, 6.333], [3.683, 3.306, 8.511], [4.172, 9.455, 9.128], [5.072, 7.217, 10.282], [7.238, 9.076, 12.986], [9.024, 4.472, 13.052], [2.96, 3.928, 9.821], [2.635, 6.564, 11.82], [0.199, 6.823, 6.083], [8.494, 9.266, 6.655], [4.538, 7.1, 5.604], [6.724, 8.22, 5.083], [2.34, 2.7, 10.618], [0.863, 3.651, 12.546], [7.877, 6.436, 6.717], [0.592, 8.653, 8.649], [1.876, 5.147, 9.687], [10.077, 9.801, 9.132], [9.001, 0.402, 9.635], [1.376, 6.352, 10.675], [7.667, 7.58, 13.484], [7.638, 0.006, 8.893], [7.648, 4.684, 11.999], [5.295, 1.882, 14.394], [3.407, 5.007, 6.584], [8.854, 4.558, 8.512], [0.649, 5.702, 14.211], [5.357, 8.448, 6.022], [10.38, 2.706, 15.793], [4.016, 9.436, 6.364], [3.276, 2.711, 13.018], [8.147, 7.855, 5.873], [7.968, 3.675, 6.253], [6.979, 1.038, 6.545], [7.304, 10.127, 7.366], [1.928, 2.499, 12.172], [5.425, 5.686, 9.993], [0.206, 10.164, 14.466], [4.506, 4.257, 7.5], [0.11, 7.644, 7.485], [5.345, 5.358, 8.413], [7.557, 6.315, 12.484], [3.329, 9.028, 7.812], [9.567, 7.525, 5.105], [6.842, 2.643, 6.881], [6.733, 3.507, 12.771], [1.384, 8.581, 12.924], [6.099, 9.662, 10.829], [0.179, 8.565, 14.055], [4.149, 4.752, 10.691], [2.971, 2.55, 15.648], [6.718, 5.09, 10.63], [0.033, 5.015, 12.94], [3.665, 8.953, 11.635], [1.192, 1.118, 12.5], [10.336, 3.721, 22.774], [3.328, 9.314, 17.565], [3.486, 7.947, 19.046], [10.335, 10.412, 21.249], [5.085, 9.294, 20.962], [6.825, 5.292, 19.089], [5.139, 6.891, 18.592], [5.084, 6.572, 20.762], [5.086, 4.042, 20.952], [6.833, 3.722, 22.772], [10.382, 0.117, 19.037], [8.585, 9.297, 20.956], [6.895, 4.362, 17.195], [6.835, 5.16, 21.242], [10.337, 6.528, 22.714], [10.333, 1.278, 22.726], [10.259, 2.715, 18.919], [1.584, 9.292, 20.957], [10.35, 5.589, 19.148], [3.226, 5.391, 18.859], [1.584, 7.82, 22.346], [3.272, 0.129, 19.149], [3.583, 4.046, 17.214], [8.586, 4.047, 20.96], [9.301, 7.856, 13.688], [3.047, 0.357, 14.228], [8.602, 5.501, 17.092], [5.0, 1.331, 18.582], [5.092, 1.321, 20.765], [8.585, 6.574, 20.76], [3.332, 8.968, 22.776], [6.874, 0.597, 19.066], [4.51, 7.959, 16.665], [1.515, 0.691, 16.957], [4.778, 6.306, 15.033], [1.585, 2.573, 22.351], [8.462, 6.845, 18.642], [5.084, 7.821, 22.349], [1.611, 3.346, 17.43], [8.312, 2.883, 17.333], [10.337, 5.158, 21.243], [3.335, 6.525, 22.718], [1.589, 6.569, 20.76], [10.333, 8.969, 22.773], [3.335, 10.406, 21.248], [0.009, 9.627, 16.858], [6.834, 6.528, 22.717], [6.835, 8.97, 22.775], [8.586, 1.326, 20.765], [1.596, 1.698, 18.755], [1.587, 4.04, 20.956], [9.409, 8.287, 17.79], [3.336, 3.719, 22.773], [3.336, 5.158, 21.243], [8.584, 7.824, 22.344], [5.086, 2.574, 22.347], [3.337, 1.277, 22.717], [8.739, 1.283, 18.626], [1.581, 1.32, 20.768], [4.713, 0.2, 16.988], [0.126, 5.938, 11.577], [6.835, 10.412, 21.25], [10.206, 4.134, 17.409], [1.485, 8.543, 17.78], [6.782, 7.899, 18.657], [8.585, 2.574, 22.351], [3.401, 2.606, 18.863], [9.023, 0.532, 16.73], [6.839, 1.279, 22.725], [0.674, 7.966, 15.473], [5.262, 5.567, 17.071], [1.645, 6.704, 18.637], [3.831, 5.476, 12.111], [0.932, 6.392, 15.527], [1.57, 0.188, 13.681], [5.436, 2.978, 17.506], [8.914, 1.983, 15.962], [7.846, 2.093, 14.761], [7.348, 9.798, 11.632], [5.558, 9.655, 14.879], [0.927, 5.823, 16.953], [6.332, 4.272, 15.23], [4.69, 5.518, 13.251], [3.716, 7.87, 14.059], [1.414, 2.269, 16.172], [9.325, 1.922, 12.823], [3.212, 5.299, 15.72], [6.687, 7.342, 14.767]]}, "run_times": ["melt and quench of 2 cells with the learned potential PET-MAD, 64 runs (160 atoms): 2,404 to 5,234 s each on 4 vCPUs (AMD EPYC, Intel Xeon).", "r²SCAN relaxation, 128 runs (160 atoms): 104 to 851 s each on 16 vCPUs (AMD EPYC, Intel Xeon).", "HSE06 single point, 4 runs (160 atoms): 372 to 573 s each on 16 vCPUs (AMD EPYC, Intel Xeon)."]}